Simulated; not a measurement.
{"formula": "Ti2FeIr2AuAl2", "space_group": "P-4m2", "property": "Mössbauer parameters", "of": {"nucleus": "193Ir"}, "method": {"name": "r²SCAN", "program": "dft", "known_error": "These runs use the DFT code's usual PAW data, as the ground state did."}, "notes": ["The hyperfine field rests on the calculated magnetic order, leaves out its orbital and dipolar parts, which can be as large, and isn't given as a value. It has hardly been tested at this nucleus, and may be several times off.", "Spin–orbit coupling is left out, which can move the gradients at and beside Ir and Au. In our tests it moved some heavy elements' by next to nothing, and Bi's in Bi₂Se₃ by over half.", "The gradients are those of the magnetic state, whose order, uneven filling of the orbitals or slight distortion can give a site a gradient or an asymmetry that the structure's symmetry forbids.", "The remaining notes are on the crystal's structure and ground state.", "r²SCAN puts the magnetic metals Cr, Fe and Co too low in energy beside many of their compounds, so one that has been made can seem unstable, most of all where that element is among its competing phases.", "r²SCAN can give a metal moments that are too large, or that the real one lacks, and can choose the wrong order."], "values": {"sites": {"Ir1": {"isomer_shift_mm_per_s": 1.45, "quadrupole_splitting_mm_per_s": 2.06, "Vzz_1e21_V_per_m2": 13.4, "asymmetry": 0, "Vzz_axis": "along c", "contact_hyperfine_field_T": null}, "Ir2": {"isomer_shift_mm_per_s": 0.53, "quadrupole_splitting_mm_per_s": -1.83, "Vzz_1e21_V_per_m2": -11.9, "asymmetry": 0, "Vzz_axis": "along c", "contact_hyperfine_field_T": null}}, "mean_isomer_shift_mm_per_s": 0.99}, "structure": {"cell": {"a": 4.272, "c": 6.323}, "sites": [["Ti", "2g", 0, 0.5, 0.2325], ["Fe", "1a", 0, 0, 0], ["Ir", "1b", 0.5, 0.5, 0], ["Ir", "1d", 0, 0, 0.5], ["Au", "1c", 0.5, 0.5, 0.5], ["Al", "2g", 0, 0.5, 0.76]], "relaxed_in": "r²SCAN", "starting_structure": "a calculated one from the Open Quantum Materials Database"}, "ground_state": {"method": "r²SCAN", "program": "dft", "energy_above_hull_meV_per_atom": 75, "magnetic_order": "antiferromagnetic"}, "notes_on_the_results": {"notes": ["The parameters are for atoms at rest. Velocities are for the γ ray of 73 keV. The splitting has the sign of eQVzz, for the ground level's tabulated quadrupole moment Q of +751 mb (Stone, IAEA, INDC(NDS)-0833, 2021). A site's number counts its element's sites in the structure's order.", "At Ir1 the calculation gives a contact hyperfine field of zero.", "At Ir2 the calculation gives a contact hyperfine field of size 1.2 T.", "By Löwdin's projections in the DFT code, Ir1's d orbitals hold 8.08 electrons, and dxy + dx²−y² − (dxz + dyz)/2 − dz² is −0.08, with z along the axis of Vzz; Ir2's d orbitals hold 8.16 electrons, and dxy + dx²−y² − (dxz + dyz)/2 − dz² is +0.04, with z along the axis of Vzz. These counts move charge from anions to cations, so they compare only between sites with like neighbours, and to about 0.03 electron. A positive imbalance makes Vzz more positive, but uneven p orbitals, which aren't counted, often outweigh it.", "The isomer shift is against Ir metal, from the density at the nucleus by a straight line that is fitted to the measured shifts of 7 sites. So few sites make the known error itself unsure, and five of them are complex ions, which we calculated in salts of our own choice."]}, "run_times": {"this_property": ["r²SCAN single point with electric field gradients (16 atoms, 810 k-points, spin-polarised): 3.6 min on 16 vCPUs (Intel Xeon).", "r²SCAN single point with electric field gradients on a coarser k-mesh as a check (16 atoms, 360 k-points, spin-polarised): 4.6 min on 4 vCPUs (Intel Xeon).", "r²SCAN single point (16 atoms, 360 k-points, spin-polarised): 69 s on 16 vCPUs (AMD EPYC).", "Together these used 94 vCPU-minutes."]}}